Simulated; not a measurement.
{"formula": "C4H12O3P2", "space_group": "C2/c", "property": "spin–orbit splittings at the band edges", "method": {"name": "r²SCAN with spin–orbit coupling", "program": "dft", "known_error": "In our tests on 11 semiconductors with no atom heavier than tellurium, r²SCAN's split-off energies were typically 5% under the measured ones (in Carrier and Wei, arXiv:cond-mat/0403409), while its gaps are usually too narrow, and its spin splittings have had only one test against measurement (Sakano et al., arXiv:1205.3005)."}, "notes": ["The bands, and so the gap, were made self-consistent with spin–orbit coupling, with no atom moved.", "The crystal has an inversion, which with time reversal keeps every level twofold, so no band's spins are split.", "The remaining notes are on the crystal's structure and ground state.", "In a crystal of molecules, the gap in r²SCAN+rVV10 was typically 35 to 45% narrower than by G₀W₀ in our tests."], "caution": "The crystal's structure or ground state is in some doubt; see the notes after the results.", "values": {"r²SCAN_gap_without_the_coupling_eV": 6.29, "r²SCAN_gap_with_the_coupling_eV": 6.29, "valence_top_at": "Γ", "conduction_bottom_at": "Γ", "valence_spin_splitting_meV": 0, "valence_spin_splitting_coefficient_α_eV_Å": 0, "conduction_spin_splitting_meV": 0, "conduction_spin_splitting_coefficient_α_eV_Å": 0}, "structure": {"cell": {"a": 7.886, "b": 8.48, "c": 11.989, "beta": 109.44}, "sites": [["C", "8f", -0.0001, 0.2059, 0.0315], ["C", "8f", 0.2597, 0.4101, 0.1876], ["H", "8f", 0.0157, 0.2627, 0.9537], ["H", "8f", 0.1047, 0.1168, 0.0641], ["H", "8f", 0.1328, 0.1516, 0.4922], ["H", "8f", 0.1596, 0.1957, 0.781], ["H", "8f", 0.209, 0.0402, 0.8871], ["H", "8f", 0.2865, 0.4959, 0.2589], ["P", "8f", 0.0269, 0.3586, 0.1379], ["O", "4e", 0, 0.2653, 0.25], ["O", "8f", 0.1009, 0.4924, 0.4001]], "relaxed_in": "r²SCAN+rVV10", "starting_structure": "a calculated one from the Materials Project"}, "ground_state": {"method": "r²SCAN+rVV10", "program": "dft", "energy_above_hull_meV_per_atom": 0, "magnetic_order": "none"}, "notes_on_the_results": {"notes": ["Without the coupling, neither edge is a threefold level that lies clear of the other bands, so no split-off energy is given.", "The remaining notes are on the crystal's structure and ground state.", "Learned potentials relaxed some other structures of this formula and put them higher, and DFT didn't calculate them, so one may still be lower."]}, "run_times": {"this_property": ["r²SCAN single point (42 atoms, 24 k-points): 10 s on 4 vCPUs (AMD EPYC).", "r²SCAN single point (42 atoms, 120 k-points): 11 s on 16 vCPUs (AMD EPYC).", "r²SCAN single point with band energies, 2 runs (42 atoms, 24 k-points): 6 s (bands at 5 k-points) and 16 s (bands at 72 k-points) on 16 vCPUs (AMD EPYC).", "r²SCAN+SOC single point with band energies (42 atoms, 24 k-points, with a search for the band edges over many further k-points): 18 s on 16 vCPUs (AMD EPYC).", "Together these used 14 vCPU-minutes."]}}